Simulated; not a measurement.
{"formula": "MgAu3Ge", "space_group": "P-1", "property": "Mössbauer parameters", "of": {"nucleus": "197Au"}, "method": {"name": "r²SCAN", "program": "dft", "known_error": "Those of linear gold(I) were 11 to 38% too small, and those of square-planar gold(III) up to 1.9 mm/s off, most of all where the measured one is near zero."}, "notes": ["Spin–orbit coupling is left out, which can move the gradients at and beside Au. In our tests it moved some heavy elements' by next to nothing, and Bi's in Bi₂Se₃ by over half.", "The line was fitted to shifts from −1.47 to +2.45 mm/s, so one outside that range may be further off."], "values": {"sites": {"Au1": {"isomer_shift_mm_per_s": null, "quadrupole_splitting_mm_per_s": -1.57, "Vzz_1e21_V_per_m2": -14.7, "asymmetry": 0.15, "Vzz_axis": "at 48° to its shortest bond (to Ge)"}, "Au2": {"isomer_shift_mm_per_s": null, "quadrupole_splitting_mm_per_s": -1.63, "Vzz_1e21_V_per_m2": -15.4, "asymmetry": 0.11, "Vzz_axis": "along its bonds to Au and Mg"}, "Au3": {"isomer_shift_mm_per_s": null, "quadrupole_splitting_mm_per_s": -2.43, "Vzz_1e21_V_per_m2": -22.8, "asymmetry": 0.17, "Vzz_axis": "towards a neighbouring Au"}}}, "structure": {"cell": {"a": 5.06, "b": 4.962, "c": 7.501, "alpha": 71.25, "beta": 86.84, "gamma": 88.35}, "sites": [["Mg", "2i", 0.2165, 0.3457, 0.2987], ["Au", "2i", 0.2523, 0.9367, 0.1064], ["Au", "2i", 0.2636, 0.5366, 0.8948], ["Au", "2i", 0.2968, 0.7465, 0.4974], ["Ge", "2i", 0.223, 0.1179, 0.7181]], "relaxed_in": "r²SCAN", "starting_structure": "a calculated one from the Alexandria database"}, "ground_state": {"method": "r²SCAN", "program": "dft", "energy_above_hull_meV_per_atom": 130, "magnetic_order": "none"}, "notes_on_the_results": {"notes": ["The parameters are for atoms at rest. Velocities are for the γ ray of 77.3 keV. The splitting has the sign of eQVzz, for the ground level's tabulated quadrupole moment Q of +547 mb (Stone, IAEA, INDC(NDS)-0833, 2021). A site's number counts its element's sites in the structure's order.", "At Au1 the isomer shift comes out as +1.70 mm/s.", "At Au2 the isomer shift comes out as +2.38 mm/s.", "At Au3 the isomer shift comes out as +3.21 mm/s.", "By Löwdin's projections in the DFT code, Au1's d orbitals hold 9.70 electrons, and dxy + dx²−y² − (dxz + dyz)/2 − dz² is +0.04, with z along the axis of Vzz; Au2's d orbitals hold 9.74 electrons, and dxy + dx²−y² − (dxz + dyz)/2 − dz² is 0.00, with z along the axis of Vzz; Au3's d orbitals hold 9.74 electrons, and dxy + dx²−y² − (dxz + dyz)/2 − dz² is +0.02, with z along the axis of Vzz. These counts move charge from anions to cations, so they compare only between sites with like neighbours, and to about 0.03 electron. A positive imbalance makes Vzz more positive, but uneven p orbitals, which aren't counted, often outweigh it.", "The isomer shift is against a source in Pt, from the density at the nucleus by a straight line that is fitted to the measured shifts of 12 sites. It misses those by nearly a fifth of their range, so the shift isn't given as a value."]}, "run_times": {"this_property": ["r²SCAN single point with electric field gradients (10 atoms, 2,244 k-points): 3.5 min on 16 vCPUs (Intel Xeon).", "r²SCAN single point with electric field gradients on a coarser k-mesh as a check (10 atoms, 1,120 k-points): 45 s on 16 vCPUs (Intel Xeon).", "r²SCAN single point (10 atoms, 490 k-points): 24 s on 16 vCPUs (AMD EPYC).", "Together these used 74 vCPU-minutes."]}}